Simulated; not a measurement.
{"formula": "BaSnO3", "space_group": "Pm-3m", "property": "relaxed structure and ground state", "method": {"name": "PBEsol", "program": "VASP 6.6.1", "in_general": "The crystal is relaxed with density functional theory in VASP, a plane-wave PAW code, using PBEsol, a GGA functional, with spin. DFT starts from a learned potential's guess (PET-MAD or PET-OMat) where that lies near the starting structure, and from the starting structure too where the guess goes far. A few collinear magnetic orders are tried wherever a moment survives, and the relaxation keeps the starting symmetry unless such an order lowers it. All this is at 0 K, for perfectly ordered crystals, without zero-point energy, spin–orbit coupling, a Hubbard U or long-range dispersion forces. VASP gives the energies, forces and stresses, and our own optimiser moves the atoms and the cell, with the stress corrected for the finite cutoff."}, "values": {"volume_Å3_per_atom": 14.01, "density_g_per_cm3": 7.21, "formation_energy_eV_per_atom": -2.305, "band_gap_eV": 0.84, "least_direct_gap_eV": 1.33, "magnetic_order": "none"}, "structure": {"cell": {"a": 4.122}, "sites": [["Ba", "1a", 0, 0, 0], ["Sn", "1b", 0.5, 0.5, 0.5], ["O", "3c", 0, 0.5, 0.5]], "relaxed_in": "PBEsol", "starting_structure": "a measured one from the Crystallography Open Database", "before_relaxation": {"space_group": "Pm-3m", "cell": {"a": 4.108}, "sites": [["Ba", "1a", 0, 0, 0], ["Sn", "1b", 0.5, 0.5, 0.5], ["O", "3c", 0, 0.5, 0.5]]}}, "measured": ["Measured at an unlisted temperature: a = 4.108 Å (Megaw, Proceedings of the Physical Society, London 58, 133, 1946; COD 1538370). Cells that old were often given in kX units, and so may be 0.2% too short. The relaxed volume is 1.0% larger."], "notes_on_the_results": {"notes": ["Relaxed BaSnO₃: space group Pm-3m, 5 atoms in the primitive cell, 14.01 Å³ per atom, 7.21 g/cm³", "Neighbours: Ba has 12 O at 2.91 Å [BaO₁₂ cuboctahedron]. Sn has 6 O at 2.06 Å [SnO₆ octahedron]. O has 2 Sn at 2.06 Å (180° apart) and 4 Ba at 2.91 Å. The shortest Ba–Sn distance is 3.57 Å.", "Formation energy: −2.305 eV per atom, from bcc Ba (space group Im-3m), white Sn (space group I4_1/amd; PBEsol puts this form 30 meV per atom lower than grey Sn) and O₂ molecules.", "Magnetism: no moments survive from a start with parallel spins.", "Band gap (PBEsol): 0.84 eV, indirect, from R to Γ. The least direct gap is 1.33 eV, at Γ."]}, "run_times": {"this_calculation": ["VASP, PBEsol single point, 2 runs (5 atoms): 11 s (7×7×7 k-mesh) and 13 s (5×5×5 k-mesh, spin-polarised, light settings) on 16 vCPUs (AMD EPYC).", "The learned potential PET-OMat, finite-difference Hessian to precondition DFT's relaxation (5 atoms): 8 s on 4 vCPUs (AMD EPYC).", "VASP, PBEsol relaxation (5 atoms, 128 k-points, 3 steps): 27 s on 16 vCPUs (AMD EPYC).", "VASP, PBEsol single point with band energies (5 atoms, 7×7×7 k-mesh, bands at 83 k-points): 23 s on 16 vCPUs (Intel Xeon).", "Together these used 20 vCPU-minutes."]}}